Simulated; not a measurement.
{"formula": "Sc2FeSn6", "space_group": "Cmmm", "property": "plasma frequency and Fermi velocity", "method": {"name": "r²SCAN", "program": "The DFT code and BoltzTraP2 26.3.1", "known_error": "In our tests on 28 metals, its plasma frequencies missed the measured ones by 13% in the median and were mostly too high, most of all in the magnets Fe and FeSn, at 1.7 and 2.6 times the measured."}, "notes": ["BoltzTraP2 interpolated the bands from 2807 irreducible k-points. The sums over the Fermi surface are at 300 K, without spin–orbit coupling. The plasma frequency is Drude's, unscreened. All electrons are taken to have one mean free path λ, which isn't calculated. Correlations that make electrons heavier are left out.", "These are the figures of the magnetic order that is given, and can change much with that order.", "The remaining notes are on the crystal's structure and ground state.", "r²SCAN puts the magnetic metals Cr, Fe and Co too low in energy beside many of their compounds, so one that has been made can seem unstable, most of all where that element is among its competing phases. r²SCAN puts grey tin, the reference for Sn, about 0.1 eV per atom too far below white tin, the metal (against the real difference in Mehl et al., arXiv:2010.07168). So a metal's formation energy can be about 0.1 eV too high for each Sn atom, as our fit to measured intermetallics also finds, with a wide scatter. That changes its energy above the hull only where elemental Sn is a competing phase.", "r²SCAN can give a metal moments that are too large, or that the real one lacks, and can choose the wrong order."], "structure": {"cell": {"a": 4.285, "b": 22.425, "c": 4.3}, "sites": [["Sc", "4i", 0, 0.1798, 0], ["Fe", "2c", 0.5, 0, 0.5], ["Sn", "4i", 0, 0.4253, 0], ["Sn", "4j", 0, 0.0752, 0.5], ["Sn", "4j", 0, 0.2945, 0.5]], "relaxed_in": "r²SCAN", "starting_structure": "a guess, made by putting other elements into a structure that a learned potential had relaxed, and scaling its cell"}, "values": {"plasma_frequency_eV": 3.41, "rms_fermi_velocity_1e5_m_per_s": 5.42, "resistivity_times_mean_free_path_1e-16_ohm_m2": 24.5, "lowest_plasma_frequency_eV": 2.63, "highest_plasma_frequency_eV": 3.96, "resistivity_times_mean_free_path_along_best_axis_1e-16_ohm_m2": 18.9, "resistivity_times_mean_free_path_along_worst_axis_1e-16_ohm_m2": 38.2}, "ground_state": {"method": "r²SCAN", "program": "dft", "energy_above_hull_meV_per_atom": 68, "magnetic_order": "antiferromagnetic"}, "notes_on_the_results": {"notes": ["The plasma frequency is 3.96 eV along a, 3.50 along c and 2.63 along b, with a root mean square of 3.41. On their own k-mesh, these sums have 0.35 states per eV and atom at the Fermi level.", "The resistivity times λ is 18.9 × 10⁻¹⁶ Ω m² along a, 22.9 along c and 38.2 along b, with a harmonic mean of 24.5."]}, "run_times": {"this_property": ["r²SCAN single point with band energies, 14 runs (18 atoms, 240 k-points, spin-polarised): from 70 s (bands at 57 k-points) to 8.1 min (bands at 561 k-points) on 16 vCPUs, summing to 47 min.", "BoltzTraP2, band interpolation and Boltzmann transport, 5 runs (18 atoms, 18 bands): from 5 s (57 irreducible k-points) to 47 s (2,807 irreducible k-points) on 4 vCPUs (AMD EPYC), summing to 76 s.", "Together these used 13 vCPU-hours."]}}